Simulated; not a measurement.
{"formula": "KNaNbF6", "space_group": "C2/c", "property": "relaxed structure and formation energy", "method": {"name": "r²SCAN", "program": "dft", "known_error": "On oxides and halides in our tests, it missed measured formation enthalpies by 0.07 eV per atom and volumes by 1% on average. Its competing phases and elements may have used any of our builds. Put on one zero, their energies agreed within 0.13 meV per atom in nine of ten, but about one magnetic run in fifty ended in another state."}, "notes": ["A learned potential took the relaxation's first steps, and DFT finished it. No distortion of lower symmetry was looked for, except any that an order of spins or orbitals brings, so the crystal may be unstable against one.", "The hull is built from a list of measured and predicted phases of these elements, in the same method. Most of those were relaxed by a learned potential and then loosely by DFT, which in a few left the potential's cell as it was.", "In our tests the cohesive energies of 22 transition metals missed by 0.4 eV per atom on average, and a compound carries its elements' errors in proportion.", "A label such as F1 counts that element's sites, in the structure's order.", "The formation energy is relative to bcc K, bcc Na, bcc Nb and F₂ molecules.", "Our list of phases has no other structure of this formula, so none was compared.", "r²SCAN can choose the wrong magnetic order, or give one to a crystal that really has none."], "caution": "Some of these results are doubtful; see the notes after them.", "structure": {"cell": {"a": 5.591, "b": 10.169, "c": 10.922, "beta": 90}, "sites": [["K", "4a", 0, 0, 0], ["Na", "4e", 0, 0.3357, 0.25], ["Nb", "4e", 0, 0.6657, 0.25], ["F", "8f", 0.1127, 0.4802, 0.6441], ["F", "8f", 0.1429, 0.1894, 0.6506], ["F", "8f", 0.2133, 0.1784, 0.1445]], "relaxed_in": "r²SCAN", "before_relaxation": {"source": "a calculated one from the Alexandria database", "space_group": "P-31c", "cell": {"a": 5.988, "c": 10.434}, "sites": [["K", "2b", 0, 0, 0], ["Na", "2c", "1/3", "2/3", 0.25], ["Nb", "2d", "2/3", "1/3", 0.25], ["F", "12i", 0.0388, 0.3869, 0.6488]]}}, "values": {"formation_energy_eV_per_atom": -3.209, "energy_above_hull_meV_per_atom": 42, "cohesive_energy_eV_per_atom": 4.72, "band_gap_eV": 0.8, "gap_is_direct": true, "least_direct_gap_eV": 0.8, "density_g_per_cm3": 2.88, "volume_Å3_per_atom": 17.25, "magnetic_order": "ferromagnetic", "kind_of_order_is_decided_in_this_method": false, "net_moment_μB_per_formula_unit": 1.0, "dimensions_of_bonding": 3, "is_polar": false, "nearest_neighbours_Å": {"Nb–F": 1.98, "Na–F": 2.29, "K–F": 2.66}, "neighbours": {"K": "6 F (2 at 2.66 and 4 at 2.68 Å) [KF₆ octahedron, angles 86 to 94°]", "Na": "6 F (4 at 2.29 and 2 at 2.30 Å) [NaF₆ octahedron, angles 70 to 100°]", "Nb": "6 F (4 at 1.98 and 2 at 2.00 Å) [NbF₆ octahedron, angles 83 to 98°]", "F1": "1 Nb at 1.98 Å, 1 Na at 2.29 Å and 1 K at 2.68 Å", "F2": "1 Nb at 2.00 Å, 1 Na at 2.29 Å and 1 K at 2.66 Å", "F3": "1 Nb at 1.98 Å, 1 Na at 2.30 Å and 1 K at 2.68 Å"}, "shortest_distances_of_other_pairs_Å": {"Na–Nb": 3.29}, "lowest_mixture_of_other_formulas": [{"formula": "K2NbF7", "space_group": "P2_1/c", "share_of_atoms": 0.556, "formation_energy_eV_per_atom": -3.384, "structure_is_from": "the Materials Project"}, {"formula": "Na3NbF8", "space_group": "C2/c", "share_of_atoms": 0.4, "formation_energy_eV_per_atom": -3.264, "structure_is_by_analogy": true}, {"formula": "NaF", "space_group": "Fm-3m", "share_of_atoms": 0.022, "formation_energy_eV_per_atom": -2.951, "structure_is_from": "the Materials Project"}, {"formula": "Nb", "share_of_atoms": 0.022}], "energy_above_that_mixture_meV_per_atom": 42}, "notes_on_the_results": {"notes": ["The lowest orders that were compared lie within 1 meV per magnetic atom of each other, so in this method the crystal would order only below about 10 K, if at all, unless other pairs of spins couple more strongly.", "The crystal's relaxation began in space group P-31c with 18 atoms in the primitive cell, and didn't keep that symmetry.", "Through its 6 F, Na shares edges with 3 Nb. Through its 6 F, Nb shares edges with 3 Na. That count leaves out K.", "The magnetic order is undecided, since the lowest states are too close to rank with confidence.", "The starting structure's symmetry leaves electrons in a partly filled degenerate level, so strains that split it were tried too, and led to this state.", "The band gap is direct, at Γ. Both edges of the gap belong to the majority spin.", "Without a U, the gap in r²SCAN of a compound with moments on an open d shell can be several times too narrow."]}, "run_times": {"relaxation_and_ground_state": ["The learned potential PET-MAD, first guess at the structure, which DFT may not use (18 atoms): 16 s on 4 vCPUs (AMD EPYC).", "r²SCAN single point, 6 runs (18 atoms, spin-polarised): from 20 s (48 k-points, light settings) to 71 s (75 k-points, light settings) on 4 vCPUs (Intel Xeon), summing to 3.9 min.", "r²SCAN single point, 3 runs (spin-polarised): from 18 s (36 atoms, 50 k-points, light settings) to 38 s (18 atoms, 405 k-points) on 16 vCPUs (Intel Xeon), summing to 77 s.", "r²SCAN relaxation (18 atoms, 150 k-points, spin-polarised, 5 steps): 81 s on 16 vCPUs (Intel Xeon).", "r²SCAN single point (18 atoms, 75 k-points, light settings): 9 s on 4 vCPUs (Intel Xeon).", "r²SCAN single point, 16 runs (spin-polarised): from 5 s (18 atoms, 48 k-points, light settings) to 98 s (36 atoms, 96 k-points) on 16 vCPUs, summing to 7.5 min.", "r²SCAN relaxation, 3 runs (spin-polarised): from 74 s (36 atoms, 40 k-points, 7 steps) to 2.0 min (18 atoms, 60 k-points, 16 steps) on 16 vCPUs (Intel Xeon), summing to 5.1 min.", "r²SCAN single point with band energies, 2 runs (18 atoms, 147 k-points, spin-polarised): 26 s (bands at 5 k-points) and 64 s (bands at 130 k-points) on 16 vCPUs (Intel Xeon).", "Together these used 4.7 vCPU-hours."]}}